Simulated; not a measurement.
{"formula": "K8As2O", "space_group": "P-1", "property": "relaxed structure and formation energy", "method": {"name": "r²SCAN+rVV10", "program": "dft"}, "notes": ["A learned potential took the relaxation's first steps, and DFT finished it. No distortion of lower symmetry was looked for, except any that an order of spins or orbitals brings, so the crystal may be unstable against one.", "The hull is built from a list of measured and predicted phases of these elements, in the same method. Most of those were relaxed by a learned potential and then loosely by DFT, which in a few left the potential's cell as it was.", "A label such as K1 counts that element's sites, in the structure's order.", "The formation energy is relative to bcc K, grey As and O₂ molecules.", "Our list of phases has no other structure of this formula, so none was compared."], "caution": "Some of these results are doubtful; see the notes after them.", "values": {"formation_energy_eV_per_atom": -0.603, "energy_above_hull_meV_per_atom": 69, "cohesive_energy_eV_per_atom": 2.09, "band_gap_eV": 0.0, "states_at_fermi_level_per_eV_per_atom": 0.04, "unenhanced_sommerfeld_coefficient_mJ_per_K2_per_mol_of_atoms": 0.09, "density_g_per_cm3": 1.95, "volume_Å3_per_atom": 37.0, "magnetic_order": "none", "dimensions_of_bonding": 3, "is_polar": false, "nearest_neighbours_Å": {"K–O": 2.55, "K–As": 3.32}, "neighbours": {"K1": "1 O at 2.65 Å, 2 As at 3.44 and 3.48 Å and 2 K at 3.49 and 3.52 Å [KOAs₂, with angles of 94, 115 and 145°]", "K2": "1 O at 2.58 Å, 1 K at 3.25 Å and 2 As at 3.45 and 3.46 Å [KOAs₂, with angles of 95, 113 and 123°]", "K3": "3 As (1 at 3.32, 1 at 3.54 and 1 at 3.63 Å) [KAs₃, with angles of 103, 111 and 136°]", "K4": "1 O at 2.55 Å, 1 K at 3.25 Å and 2 As at 3.36 and 3.42 Å [KOAs₂, flat, with angles of 97, 116 and 147°]", "As": "9 K at 3.32 to 3.63 Å", "O": "6 K (2 at 2.55, 2 at 2.58 and 2 at 2.65 Å) [OK₆ octahedron, angles 79 to 101°]"}, "lowest_mixture_of_other_formulas": [{"formula": "K3As", "space_group": "P6_3/mmc", "share_of_atoms": 0.727, "formation_energy_eV_per_atom": -0.468, "structure_is_from": "the Materials Project"}, {"formula": "K2O", "space_group": "Fm-3m", "share_of_atoms": 0.273, "formation_energy_eV_per_atom": -1.214, "structure_is_from": "the Materials Project"}], "energy_above_that_mixture_meV_per_atom": 69}, "structure": {"cell": {"a": 6.654, "b": 7.997, "c": 8.662, "alpha": 107.78, "beta": 92.19, "gamma": 110.07}, "sites": [["K", "2i", -0.021, 0.0713, 0.3175], ["K", "2i", 0.1607, 0.7607, 0.0364], ["K", "2i", 0.3173, 0.6294, 0.4487], ["K", "2i", 0.3428, 0.2907, 0.0417], ["As", "2i", 0.1937, 0.3964, 0.7115], ["O", "1a", 0, 0, 0]], "relaxed_in": "r²SCAN+rVV10", "before_relaxation": {"source": "a calculated one from the Alexandria database", "space_group": "P-1", "cell": {"a": 6.994, "b": 8.431, "c": 8.673, "alpha": 107.99, "beta": 90.98, "gamma": 113.28}, "sites": [["K", "2i", 0.0136, 0.0687, 0.3224], ["K", "2i", 0.1252, 0.7461, 0.0093], ["K", "2i", 0.3139, 0.6282, 0.4495], ["K", "2i", 0.3631, 0.272, 0.0198], ["As", "2i", 0.1947, 0.3959, 0.7119], ["O", "1a", 0, 0, 0]]}}, "notes_on_the_results": {"notes": ["The states at the Fermi level are averaged over about 0.1 eV. Its bands overlap so little that this average may be what gives it most of them, so they and the Sommerfeld coefficient are only rough.", "No moments survive from a start with parallel spins.", "It has no gap, as the valence and conduction bands overlap, by at least 0.04 eV.", "Its bands, in r²SCAN+rVV10, touch or overlap only slightly, and that functional can close a real gap."], "on_the_method": {"known_error": "On compounds with a large volume per atom in our tests, it missed measured formation enthalpies by 0.06 eV per atom and volumes by 1.7% on average. Its competing phases and elements may have used any of our builds. Put on one zero, their energies agreed within 0.13 meV per atom in nine of ten, but about one magnetic run in fifty ended in another state."}}, "run_times": {"relaxation_and_ground_state": ["The learned potential PET-MAD, first guess at the structure, which DFT may not use (11 atoms): 16 s on 4 vCPUs (AMD EPYC).", "r²SCAN+rVV10 single point, 3 runs (11 atoms): from 11 s (96 k-points, light settings) to 15 s (36 k-points, spin-polarised) on 16 vCPUs (Intel Xeon), summing to 38 s.", "r²SCAN+rVV10 relaxation, 2 runs (11 atoms): 21 s (240 k-points, 2 steps) and 54 s (120 k-points, 9 steps) on 16 vCPUs (Intel Xeon).", "r²SCAN+rVV10 single point with band energies, 2 runs (11 atoms, 120 k-points): 15 s (bands at 22 k-points) and 22 s (bands at 314 k-points) on 16 vCPUs (Intel Xeon).", "Together these used 41 vCPU-minutes."]}}